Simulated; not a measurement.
{"formula": "Ti6VBi2", "space_group": "P-62m", "property": "a calculation that gave no result", "of": {"calculation": "magnetocrystalline anisotropy", "settings": {"functional": "r2SCAN", "self-consistent": false}}, "method": {"name": "magnetocrystalline anisotropy, for the crystal as relaxed in r²SCAN", "program": "dft"}, "caution": "The crystal's structure or ground state is in some doubt; see the notes after the results.", "structure": {"cell": {"a": 7.461, "c": 3.526}, "sites": [["Ti", "3f", 0.3721, 0, 0], ["Ti", "3g", 0.7611, 0, 0.5], ["V", "1a", 0, 0, 0], ["Bi", "2d", "1/3", "2/3", 0.5]], "relaxed_in": "r²SCAN", "starting_structure": "a calculated one from the Open Quantum Materials Database"}, "ground_state": {"method": "r²SCAN", "program": "dft", "energy_above_hull_meV_per_atom": 54, "magnetic_order": "antiferromagnetic"}, "notes_on_the_results": {"notes": ["The anisotropy is not settled, since the spins' response to spin–orbit coupling could not be solved.", "The remaining notes are on the crystal's structure and ground state.", "DFT often gives a metal weak moments that the real one lacks, so this one's may not be real."]}, "run_times": {"this_calculation": ["r²SCAN single point with force-theorem magnetic anisotropy, stopped by an error (18 atoms, 150 k-points, spin-polarised): 1.8 min on 16 vCPUs (AMD EPYC)."]}}